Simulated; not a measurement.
{"material": "amorphous Ta₅₆Pb₂₉Ti₈Ge₇ oxide", "nominal_atomic_percent": {"Ge": 2.34, "O": 66.56, "Pb": 9.7, "Ta": 18.73, "Ti": 2.68}, "how_its_cells_were_made": "The learned potential PET-MAD-S 1.6 cooled 6 melts of about 98 atoms (starting temperature 4200 to 4500 K) at 93 to 99 K/ps, with its pressure corrected to DFT's, to 45% of their starting temperature, and then to 300 K in a few ps. VASP, in r²SCAN+rVV10 without spin, then relaxed each glass's atoms and volume at 0 K. Springs kept the hot anions from pairing. So fast a quench leaves more disorder than a real glass has, and the composition may really crystallise or unmix.", "cell": "Number 2 of 6. One cell's values scatter about the glass's.", "atoms_in_the_cell": {"Ge": 3, "O": 64, "Pb": 9, "Ta": 18, "Ti": 2}, "structure": {"method": "A learned potential's quench, last relaxed in r²SCAN+rVV10 by our DFT code.", "cubic_cell_side_angstrom": 11.361, "positions_angstrom": {"Ge": [[2.43, 4.04, 4.08], [7.79, 8.66, 1.23], [1.7, 9.65, 10.33]], "O": [[3.17, 9.41, 9.33], [2.01, 7.07, 8.41], [6.84, 0.21, 7.68], [10.41, 1.43, 3.16], [10.16, 3.39, 0.81], [3.33, 5.49, 3.65], [0.15, 0.63, 0.74], [2.27, 9.87, 7.0], [1.11, 6.8, 4.04], [8.36, 3.42, 2.78], [7.85, 7.58, 9.56], [8.11, 9.82, 5.54], [3.48, 1.79, 10.48], [10.56, 5.78, 1.93], [8.37, 0.63, 1.38], [3.04, 7.87, 2.19], [7.58, 3.07, 7.85], [0.19, 5.05, 10.65], [9.36, 1.37, 10.6], [7.2, 4.39, 5.43], [10.95, 2.81, 5.66], [9.28, 0.62, 6.76], [1.64, 0.18, 9.84], [3.57, 5.51, 10.43], [4.98, 7.33, 3.85], [9.58, 8.89, 7.73], [6.4, 1.24, 10.46], [10.51, 7.02, 9.16], [0.13, 11.28, 5.31], [1.79, 4.56, 8.67], [7.02, 10.03, 0.44], [9.31, 8.45, 0.29], [1.46, 2.86, 0.58], [11.3, 9.59, 9.96], [2.04, 9.31, 4.11], [6.79, 9.07, 7.71], [4.7, 10.55, 3.08], [1.89, 4.22, 5.71], [6.69, 7.35, 1.21], [5.95, 2.28, 5.86], [10.72, 3.13, 8.38], [8.58, 10.38, 9.5], [1.63, 7.85, 10.85], [5.94, 4.61, 3.19], [3.28, 7.74, 5.92], [6.32, 5.32, 8.41], [9.91, 7.58, 5.34], [1.62, 1.93, 7.49], [3.5, 2.75, 3.79], [4.92, 5.27, 5.99], [1.85, 5.76, 0.95], [8.44, 8.94, 2.87], [4.69, 3.09, 8.2], [11.16, 5.48, 6.89], [6.95, 7.31, 5.85], [3.24, 0.45, 5.01], [8.59, 6.19, 7.45], [8.28, 1.81, 4.87], [7.82, 6.46, 3.69], [5.94, 1.72, 3.12], [0.99, 4.0, 3.05], [2.23, 10.32, 0.54], [4.93, 7.47, 8.21], [3.23, 1.01, 1.77]], "Pb": [[5.11, 3.28, 10.42], [10.7, 5.31, 4.4], [8.25, 5.43, 1.55], [9.52, 4.48, 9.57], [4.25, 5.98, 1.39], [10.9, 0.81, 8.81], [3.48, 0.88, 8.31], [0.66, 7.89, 1.68], [4.4, 9.49, 1.16]], "Ta": [[7.52, 1.61, 6.74], [0.47, 4.45, 1.18], [10.0, 1.57, 1.25], [2.86, 7.39, 4.09], [5.86, 4.05, 7.11], [6.99, 3.11, 3.92], [10.2, 1.32, 5.03], [8.31, 8.17, 4.62], [7.8, 0.22, 10.9], [6.04, 5.99, 4.55], [6.91, 7.17, 8.02], [1.89, 10.6, 5.37], [0.92, 3.67, 7.32], [3.29, 8.2, 7.79], [2.08, 1.08, 0.23], [9.65, 8.62, 9.75], [4.22, 0.96, 3.36], [1.85, 5.99, 10.09]], "Ti": [[8.13, 10.13, 7.39], [10.18, 6.93, 7.26]]}}, "density": {"method": "The volume that VASP's r²SCAN+rVV10 gave after the learned potential's quench.", "known_error": "It was 4% from the measured density (root mean square) in 45 oxide glasses and dense films.", "g_per_cm3": 7.31}, "thermal_conductivity": {"method": "Calculated by the harmonic theory of Allen and Feldman, in r²SCAN+rVV10 without spin, by our plane-wave PAW DFT code. That relaxed the cell's atoms again at its volume, to 0.003 eV/Å, and found its force constants by perturbation theory, at 500 eV and Γ. They were interpolated to 4×4×4 wavevectors, with the long-ranged forces of the Born charges. A mode's diffusivity sums its couplings to the others by the heat flux, and we gave that sum's delta function a Gaussian's standard deviation of 1 meV, which is four spacings of the lower half of the modes. The modes have Bose–Einstein statistics, and the structure is frozen at every temperature. Anharmonicity, the long free paths of sound waves, any electrons' heat and a film's interfaces are left out.", "known_error": "It usually reads low, and it failed its check on films. For about 55 bulk oxide glasses at room temperature, it gave a median 0.8 of the measured value, and 0.65 to 1.1 for eight in ten. About a quarter of those were measured as diffusivities, which we multiplied by our own heat capacities. For 19 oxide and nitride films the median was 0.8 too, but that range was 0.5 to 1.6, and it predicted the changes between one laboratory's films no better than assuming none. In–Zn and In–Ga–Zn oxides read 0.45 to 0.75, and no oxide of Hf or Zr could be checked. Other temperatures are nearly unchecked, and the cold values can be much lower still, as Si₃N₄'s was at 100 K.", "cautions": ["Some of these results are doubtful; see the notes after them."], "at_300_k_w_per_m_k": 0.535, "along_x_y_and_z_at_300_k_w_per_m_k": [0.476, 0.595, 0.533], "by_temperature_w_per_m_k": {"100 K": 0.291, "150 K": 0.382, "200 K": 0.448, "250 K": 0.498, "300 K": 0.535, "400 K": 0.583, "500 K": 0.612, "600 K": 0.629}, "notes_on_the_results": {"cautions": ["In this cell, some interpolated modes away from Γ are imaginary, and are left out."]}}, "dielectric_response": {"method": "Perturbation theory in r²SCAN+rVV10 by our DFT code, on a shifted 2×2×2 mesh, with the ions' part from the harmonic modes at Γ. One soft mode can dominate that part in a cell.", "known_error": "These weren't themselves checked against measurements. In 356 oxide cells both constants were a median 2% above those of a method in VASP, whose static constant erred by about 25% against measured oxides. That one was 1.6 to 1.8 times too high for five of nine films with much La or Zr, and only 0.4 to 0.6 of the four highest measured constants, those of Nb₂O₅, SrTa₂O₆, LaLuO₃ and a bismuth borate.", "electronic_dielectric_constant": 4.23, "static_dielectric_constant": 20.8, "mean_born_charges_e": {"Ge": 4.04, "O": -2.41, "Pb": 3.17, "Ta": 5.81, "Ti": 4.51}}, "run_times": ["r²SCAN+rVV10 relaxation, perturbation theory with a field and Allen–Feldman sums in our DFT code (96 atoms): 581 s on 16 vCPUs (AMD EPYC)."]}